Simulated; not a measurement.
{"formula": "K2TlAgBr4", "space_group": "Cmcm", "property": "Bader charges", "method": {"name": "r²SCAN+rVV10, with Bader's analysis of the density", "program": "our DFT code", "known_error": "In our tests on over 100 crystals, our DFT code's and VASP's mean charges of an element differed by 0.01 e in the median, and by about 0.3 e at most, in perchlorates, where our DFT code's match a calculation with all the electrons."}, "notes": ["Sites are numbered by element in the order of the structure's list, and are given only where an element's atoms differ by 0.05 e or more.", "A Bader charge is not an oxidation state: in a salt it's usually smaller, and in an alloy it also counts how the atoms share the space.", "Our own script averages the atoms' charges, and gives any maximum of the density on a bond between two like atoms of a non-metal or metalloid to those atoms.", "The values leave out spin–orbit coupling.", "The remaining notes are on the crystal's structure and ground state.", "r²SCAN+rVV10 puts Cu's and Ag's filled d levels too high, so such a compound's gap is typically 1 to 2 eV too narrow, and can close.", "With spin–orbit coupling a gap in r²SCAN+rVV10 is usually too narrow, so it needn't be nearer the real one than the gap without."], "structure": {"cell": {"a": 4.534, "b": 14.813, "c": 15.856}, "sites": [["K", "8f", 0, 0.3675, 0.0575], ["Tl", "4c", 0, 0.1206, 0.25], ["Ag", "4c", 0, 0.85, 0.25], ["Br", "4a", 0, 0, 0], ["Br", "4c", 0, 0.4486, 0.25], ["Br", "8f", 0, 0.2752, 0.6261]], "relaxed_in": "r²SCAN+rVV10", "starting_structure": "a calculated one from the Alexandria database"}, "values": {"mean_charges_e": {"K": 0.83, "Tl": 0.72, "Ag": 0.43, "Br": -0.7}, "charges_of_unlike_sites_e": {"Br1": -0.82, "Br2": -0.61, "Br3": -0.69}, "mean_basin_volumes_Å3": {"K": 21.0, "Tl": 34.0, "Ag": 23.6, "Br": 41.6}}, "ground_state": {"method": "r²SCAN+rVV10", "program": "our DFT code", "energy_above_hull_meV_per_atom": 45, "magnetic_order": "none"}, "run_times": {"this_property": ["Our DFT code, r²SCAN+rVV10 single point with Bader charges (16 atoms, 80 k-points): 19 s on 16 vCPUs (Intel Xeon)."]}}